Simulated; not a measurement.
{"series": "HfO2 with n Mg on cation sites and n anion vacancies, in a cell of 32 formula units, as a (001) film at -2% strain", "what_changes": "the number n", "about": "These values are gathered from the members' own records, and the series may have further members that aren't given here. A pair of members is compared in the methods that have both. The methods disagree on it if two put it in opposite orders, each by more than any stated margin, and it's otherwise too close to tell if one is within that margin. Signs are counted likewise. A percentage is null where the mean size is within the margin. Agreement between methods doesn't show that they're right.", "quantities": [{"quantity": "the monoclinic (P2₁/c) phase's energy over that of the polar phase in the film's named orientation, in meV per formula unit", "methods_and_checks": ["DFT, from structures that the learned potential PET-MAD proposed. Each semilocal functional has its own relaxations, and any other method is a single point on those of r²SCAN+rVV10. A film is a bulk cell, strained from its own composition's stress-free polar phase. This phase takes its lowest orientation on that plane in r²SCAN+rVV10, while the polar one that it's set against isn't turned. The other methods mostly keep that orientation, which needn't be their lowest. The nearest checks against measurements follow, for r²SCAN+rVV10. The tetragonal phase's energy over the monoclinic's at 0 K, against the heats of that change in hot HfO2 and ZrO2: 28% too high on 2 values (mark 30%); the change is 98% off. This missed our marks. Whether the dopants with which one lab found a high remanent polarisation (Y, La, Sr, Ba, Nd, Sm and Er) favour polar over monoclinic HfO2, at 6.25%, more than those with a low one (Al, Ga, In, Mg, Co and Ni): 42 of 42 pairs go the right way. This met our marks. The order within either group wasn't tested. Which way HfO2's phases move with more Y, Sr, Ba, Mg or Ce, against experiment: 5 of 6 go the right way. This met our marks. The wrong one is Mg's."], "members": [{"member": "n = 0 (Hf32O64)", "r²SCAN+rVV10": -36.4, "r²SCAN": -52.6, "PBEsol": -51.6, "LDA": -40.5, "HSE06": -56.7, "RPA@r²SCAN": -33.0}, {"member": "n = 1 (Hf31MgO63)", "r²SCAN+rVV10": -34.1, "r²SCAN": -49.5, "PBEsol": -48.0, "LDA": -37.0, "HSE06": -53.6}, {"member": "n = 2 (Hf30Mg2O62)", "r²SCAN": -51.8, "PBEsol": -49.5, "LDA": -38.4, "HSE06": -56.5}]}, {"quantity": "the tetragonal (P4₂/nmc) phase's energy over that of the polar phase in the film's named orientation, in meV per formula unit", "methods_and_checks": ["DFT, from structures that the learned potential PET-MAD proposed. Each semilocal functional has its own relaxations, and any other method is a single point on those of r²SCAN+rVV10. A film is a bulk cell, strained from its own composition's stress-free polar phase. This phase takes its lowest orientation on that plane in r²SCAN+rVV10, while the polar one that it's set against isn't turned. The other methods mostly keep that orientation, which needn't be their lowest. The nearest checks against measurements follow, for r²SCAN+rVV10. The tetragonal phase's energy over the monoclinic's at 0 K, against the heats of that change in hot HfO2 and ZrO2: 28% too high on 2 values (mark 30%); the change is 98% off. This missed our marks. Whether the dopants with which one lab found a high remanent polarisation (Y, La, Sr, Ba, Nd, Sm and Er) favour polar over monoclinic HfO2, at 6.25%, more than those with a low one (Al, Ga, In, Mg, Co and Ni): 42 of 42 pairs go the right way. This met our marks. The order within either group wasn't tested. Which way HfO2's phases move with more Y, Sr, Ba, Mg or Ce, against experiment: 5 of 6 go the right way. This met our marks. The wrong one is Mg's."], "members": [{"member": "n = 0 (Hf32O64)", "r²SCAN+rVV10": 74.9, "r²SCAN": 77.1, "PBEsol": 68.4, "LDA": 60.4, "HSE06": 61.9, "RPA@r²SCAN": 68.8}, {"member": "n = 1 (Hf31MgO63)", "note": "Its own record lists a doubt. Of the Hf and Zr that could have eight bonds in the tetragonal cell, fewer keep them in r²SCAN (37%) than in r²SCAN+rVV10 (81%). So that cell has distorted there, and part of the difference between the functionals is one of structure.", "r²SCAN+rVV10": 53.3, "PBEsol": 48.1, "LDA": 41.7, "HSE06": 42.0}, {"member": "n = 2 (Hf30Mg2O62)", "note": "Its own record lists a doubt. The cell that is listed as tetragonal is so only on average. It has distorted with the cell's own period, and only 53% of the Hf and Zr that could have eight bonds keep them. An undistorted tetragonal phase would lie higher.", "r²SCAN": 7.3, "PBEsol": 1.7, "LDA": -7.0, "HSE06": -3.1}]}, {"quantity": "the best-oriented polar phase's energy over that of the polar phase in the film's named orientation, in meV per formula unit", "methods_and_checks": ["DFT, from structures that the learned potential PET-MAD proposed. Each semilocal functional has its own relaxations, and any other method is a single point on those of r²SCAN+rVV10. A film is a bulk cell, strained from its own composition's stress-free polar phase. This phase takes its lowest orientation on that plane in r²SCAN+rVV10, while the polar one that it's set against isn't turned. The other methods mostly keep that orientation, which needn't be their lowest. The nearest checks against measurements follow, for r²SCAN+rVV10. The tetragonal phase's energy over the monoclinic's at 0 K, against the heats of that change in hot HfO2 and ZrO2: 28% too high on 2 values (mark 30%); the change is 98% off. This missed our marks. Whether the dopants with which one lab found a high remanent polarisation (Y, La, Sr, Ba, Nd, Sm and Er) favour polar over monoclinic HfO2, at 6.25%, more than those with a low one (Al, Ga, In, Mg, Co and Ni): 42 of 42 pairs go the right way. This met our marks. The order within either group wasn't tested. Which way HfO2's phases move with more Y, Sr, Ba, Mg or Ce, against experiment: 5 of 6 go the right way. This met our marks. The wrong one is Mg's."], "members": [{"member": "n = 0 (Hf32O64)", "r²SCAN+rVV10": -24.0, "r²SCAN": -22.9, "PBEsol": -22.9, "LDA": -24.3, "HSE06": -34.7, "RPA@r²SCAN": -24.8}, {"member": "n = 1 (Hf31MgO63)", "r²SCAN+rVV10": -25.6, "r²SCAN": -24.4, "PBEsol": -24.4, "LDA": -25.7, "HSE06": -35.0}, {"member": "n = 2 (Hf30Mg2O62)", "r²SCAN+rVV10": -26.3, "r²SCAN": -25.9, "PBEsol": -25.2, "LDA": -25.9, "HSE06": -34.3}], "agreement": {"margin": 2.0, "all methods": {"on_each_member's_sign": {"agree": 3, "disagree": 0}, "on_each_pair's_order": {"agree": 0, "disagree": 0, "too_close_to_tell": 3}}, "r²SCAN against r²SCAN+rVV10": {"on_each_member's_sign": {"agree": 3, "disagree": 0}, "on_each_pair's_order": {"agree": 1, "disagree": 0, "too_close_to_tell": 2}, "mean_difference": 0.9, "mean_absolute_difference_in_changes_between_members_as_percent_of_their_mean_size": null}, "PBEsol against r²SCAN+rVV10": {"on_each_member's_sign": {"agree": 3, "disagree": 0}, "on_each_pair's_order": {"agree": 1, "disagree": 0, "too_close_to_tell": 2}, "mean_difference": 1.13, "mean_absolute_difference_as_percent_of_the_mean_size": 4.5, "mean_absolute_difference_in_changes_between_members_as_percent_of_their_mean_size": null}, "LDA against r²SCAN+rVV10": {"on_each_member's_sign": {"agree": 3, "disagree": 0}, "on_each_pair's_order": {"agree": 0, "disagree": 0, "too_close_to_tell": 3}, "mean_difference": 0.0, "mean_absolute_difference_as_percent_of_the_mean_size": 1.1, "mean_absolute_difference_in_changes_between_members_as_percent_of_their_mean_size": null}, "HSE06 against r²SCAN+rVV10": {"on_each_member's_sign": {"agree": 3, "disagree": 0}, "on_each_pair's_order": {"agree": 0, "disagree": 0, "too_close_to_tell": 3}, "mean_difference": -9.37, "mean_absolute_difference_as_percent_of_the_mean_size": 37.0, "mean_absolute_difference_in_changes_between_members_as_percent_of_their_mean_size": null}}}, {"quantity": "the polar phase's gap, in eV", "methods_and_checks": ["DFT, from structures that the learned potential PET-MAD proposed. Each semilocal functional has its own relaxations, and any other method is a single point on those of r²SCAN+rVV10. A film is a bulk cell, strained from its own composition's stress-free polar phase. The gap counts a defect's level. The nearest checks against measurements follow. The HSE06 gap, against a film of Hf0.5Zr0.5O2: 6% too high on 1 value (mark 10%). This met our marks."], "members": [{"member": "n = 0 (Hf32O64)", "r²SCAN+rVV10": 4.96, "r²SCAN": 4.97, "PBEsol": 4.35, "LDA": 4.32, "HSE06": 6.13, "G₀W₀@r²SCAN": 6.52}, {"member": "n = 1 (Hf31MgO63)", "r²SCAN+rVV10": 4.21, "r²SCAN": 4.3, "PBEsol": 3.77, "LDA": 3.73, "HSE06": 5.39}, {"member": "n = 2 (Hf30Mg2O62)", "r²SCAN+rVV10": 4.36, "r²SCAN": 4.39, "PBEsol": 3.86, "LDA": 3.9, "HSE06": 5.5}], "agreement": {"margin": 0.03, "all methods": {"on_each_member's_sign": {"agree": 3, "disagree": 0}, "on_each_pair's_order": {"agree": 3, "disagree": 0}}, "r²SCAN against r²SCAN+rVV10": {"on_each_member's_sign": {"agree": 3, "disagree": 0}, "on_each_pair's_order": {"agree": 3, "disagree": 0}, "mean_difference": 0.0433, "mean_absolute_difference_as_percent_of_the_mean_size": 1.0, "mean_absolute_difference_in_changes_between_members_as_percent_of_their_mean_size": 10.7}, "PBEsol against r²SCAN+rVV10": {"on_each_member's_sign": {"agree": 3, "disagree": 0}, "on_each_pair's_order": {"agree": 3, "disagree": 0}, "mean_difference": -0.517, "mean_absolute_difference_as_percent_of_the_mean_size": 11.5, "mean_absolute_difference_in_changes_between_members_as_percent_of_their_mean_size": 22.7}, "LDA against r²SCAN+rVV10": {"on_each_member's_sign": {"agree": 3, "disagree": 0}, "on_each_pair's_order": {"agree": 3, "disagree": 0}, "mean_difference": -0.527, "mean_absolute_difference_as_percent_of_the_mean_size": 11.7, "mean_absolute_difference_in_changes_between_members_as_percent_of_their_mean_size": 24.0}, "HSE06 against r²SCAN+rVV10": {"on_each_member's_sign": {"agree": 3, "disagree": 0}, "on_each_pair's_order": {"agree": 3, "disagree": 0}, "mean_difference": 1.16, "mean_absolute_difference_as_percent_of_the_mean_size": 25.8, "mean_absolute_difference_in_changes_between_members_as_percent_of_their_mean_size": 5.3}}}, {"quantity": "the barrier to uniform reversal by the tetragonal structure, in meV per formula unit", "methods_and_checks": ["DFT, from structures that the learned potential PET-MAD proposed. Each semilocal functional has its own relaxations, and any other method is a single point on those of r²SCAN+rVV10. A film is a bulk cell, strained from its own composition's stress-free polar phase. A barrier is its top over the starting state, so it leaves out the larger climb from any lower structure on the way. Barriers have no measured values. The nearest checks against measurements follow, for r²SCAN+rVV10. The steepest slope of a uniform reversal's energy against its polarisation, on the route where it's least, against the coercive fields along c of (111) HfO2 films with Ce, Y or Zr: 7.7 times as large on 5 values (mark 50%). This missed our marks. Films switch by nuclei and moving walls."], "members": [{"member": "n = 0 (Hf32O64)", "r²SCAN+rVV10": 90.6, "r²SCAN": 90.0, "PBEsol": 83.0, "LDA": 80.6, "HSE06": 81.9, "RPA@r²SCAN": 85.4}, {"member": "n = 1 (Hf31MgO63)", "r²SCAN+rVV10": 70.8, "r²SCAN": 71.5, "PBEsol": 64.6, "LDA": 60.7, "HSE06": 63.7}, {"member": "n = 2 (Hf30Mg2O62)", "r²SCAN+rVV10": 47.9, "r²SCAN": 49.5, "PBEsol": 43.3, "LDA": 39.2, "HSE06": 42.8}], "agreement": {"margin": 2.0, "all methods": {"on_each_member's_sign": {"agree": 3, "disagree": 0}, "on_each_pair's_order": {"agree": 3, "disagree": 0}}, "r²SCAN against r²SCAN+rVV10": {"on_each_member's_sign": {"agree": 3, "disagree": 0}, "on_each_pair's_order": {"agree": 3, "disagree": 0}, "mean_difference": 0.567, "mean_absolute_difference_as_percent_of_the_mean_size": 1.4, "mean_absolute_difference_in_changes_between_members_as_percent_of_their_mean_size": 5.2}, "PBEsol against r²SCAN+rVV10": {"on_each_member's_sign": {"agree": 3, "disagree": 0}, "on_each_pair's_order": {"agree": 3, "disagree": 0}, "mean_difference": -6.13, "mean_absolute_difference_as_percent_of_the_mean_size": 8.8, "mean_absolute_difference_in_changes_between_members_as_percent_of_their_mean_size": 7.0}, "LDA against r²SCAN+rVV10": {"on_each_member's_sign": {"agree": 3, "disagree": 0}, "on_each_pair's_order": {"agree": 3, "disagree": 0}, "mean_difference": -9.6, "mean_absolute_difference_as_percent_of_the_mean_size": 13.8, "mean_absolute_difference_in_changes_between_members_as_percent_of_their_mean_size": 3.3}, "HSE06 against r²SCAN+rVV10": {"on_each_member's_sign": {"agree": 3, "disagree": 0}, "on_each_pair's_order": {"agree": 3, "disagree": 0}, "mean_difference": -6.97, "mean_absolute_difference_as_percent_of_the_mean_size": 10.0, "mean_absolute_difference_in_changes_between_members_as_percent_of_their_mean_size": 8.4}}}, {"quantity": "the barrier to uniform reversal across the cation planes, in meV per formula unit", "methods_and_checks": ["DFT, from structures that the learned potential PET-MAD proposed. Each semilocal functional has its own relaxations, and any other method is a single point on those of r²SCAN+rVV10. A film is a bulk cell, strained from its own composition's stress-free polar phase. A barrier is its top over the starting state, so it leaves out the larger climb from any lower structure on the way. Barriers have no measured values. The nearest checks against measurements follow, for r²SCAN+rVV10. The steepest slope of a uniform reversal's energy against its polarisation, on the route where it's least, against the coercive fields along c of (111) HfO2 films with Ce, Y or Zr: 7.7 times as large on 5 values (mark 50%). This missed our marks. Films switch by nuclei and moving walls."], "members": [{"member": "n = 0 (Hf32O64)", "note": "Its own record lists a doubt. In LDA the band across the cation planes settled on another way than in r²SCAN+rVV10, so its top (142.1 meV per formula unit) isn't counted as this route's barrier.", "r²SCAN+rVV10": 164.6, "r²SCAN": 173.9, "PBEsol": 168.0, "HSE06": 188.9, "RPA@r²SCAN": 181.8}, {"member": "n = 1 (Hf31MgO63)", "note": "Its own record lists a doubt. In LDA the band across the cation planes settled on another way than in r²SCAN+rVV10, so its top (135.5 meV per formula unit) isn't counted as this route's barrier.", "r²SCAN+rVV10": 141.7, "r²SCAN": 151.5, "PBEsol": 139.2, "HSE06": 157.5}, {"member": "n = 2 (Hf30Mg2O62)", "r²SCAN+rVV10": 150.3, "r²SCAN": 155.6, "PBEsol": 144.8, "LDA": 144.7, "HSE06": 163.7}], "agreement": {"margin": 2.0, "all methods": {"on_each_member's_sign": {"agree": 3, "disagree": 0}, "on_each_pair's_order": {"agree": 3, "disagree": 0}}, "r²SCAN against r²SCAN+rVV10": {"on_each_member's_sign": {"agree": 3, "disagree": 0}, "on_each_pair's_order": {"agree": 3, "disagree": 0}, "mean_difference": 8.13, "mean_absolute_difference_as_percent_of_the_mean_size": 5.3, "mean_absolute_difference_in_changes_between_members_as_percent_of_their_mean_size": 19.7}, "PBEsol against r²SCAN+rVV10": {"on_each_member's_sign": {"agree": 3, "disagree": 0}, "on_each_pair's_order": {"agree": 3, "disagree": 0}, "mean_difference": -1.53, "mean_absolute_difference_as_percent_of_the_mean_size": 2.5, "mean_absolute_difference_in_changes_between_members_as_percent_of_their_mean_size": 38.9}, "HSE06 against r²SCAN+rVV10": {"on_each_member's_sign": {"agree": 3, "disagree": 0}, "on_each_pair's_order": {"agree": 3, "disagree": 0}, "mean_difference": 17.8, "mean_absolute_difference_as_percent_of_the_mean_size": 11.7, "mean_absolute_difference_in_changes_between_members_as_percent_of_their_mean_size": 47.6}}}, {"quantity": "the barrier on the lowest free path found, in meV per formula unit", "methods_and_checks": ["DFT, from structures that the learned potential PET-MAD proposed. Each semilocal functional has its own relaxations, and any other method is a single point on those of r²SCAN+rVV10. A film is a bulk cell, strained from its own composition's stress-free polar phase. A barrier is its top over the starting state, so it leaves out the larger climb from any lower structure on the way. On a free path the rows of atoms needn't reverse in step, so its barrier depends on the cell's size. The main method is r²SCAN+rVV10. The other methods have only the saddle that is highest in the main one. Barriers have no measured values. The nearest checks against measurements follow, for r²SCAN+rVV10. The steepest slope of a uniform reversal's energy against its polarisation, on the route where it's least, against the coercive fields along c of (111) HfO2 films with Ce, Y or Zr: 7.7 times as large on 5 values (mark 50%). This missed our marks. Films switch by nuclei and moving walls."], "members": [{"member": "n = 0 (Hf32O64)", "r²SCAN+rVV10": 33.2, "r²SCAN": 34.0, "PBEsol": 32.2, "LDA": 34.0, "HSE06": 36.1}, {"member": "n = 1 (Hf31MgO63)", "note": "Its own record lists a doubt. In PET-MAD the free path passes through a structure 50 meV per formula unit below both polar states. The barrier that is given counts from the start, and the climb out of that structure is larger.", "r²SCAN+rVV10": 30.5, "r²SCAN": 30.0, "PBEsol": 28.3, "LDA": 31.4, "HSE06": 32.2}, {"member": "n = 2 (Hf30Mg2O62)", "r²SCAN+rVV10": 37.2, "r²SCAN": 39.1, "PBEsol": 33.8, "LDA": 29.5, "HSE06": 33.2}], "agreement": {"margin": 2.0, "all methods": {"on_each_member's_sign": {"agree": 3, "disagree": 0}, "on_each_pair's_order": {"agree": 1, "disagree": 1, "too_close_to_tell": 1}}, "r²SCAN against r²SCAN+rVV10": {"on_each_member's_sign": {"agree": 3, "disagree": 0}, "on_each_pair's_order": {"agree": 3, "disagree": 0}, "mean_difference": 0.733, "mean_absolute_difference_as_percent_of_the_mean_size": 3.2, "mean_absolute_difference_in_changes_between_members_as_percent_of_their_mean_size": 35.8}, "PBEsol against r²SCAN+rVV10": {"on_each_member's_sign": {"agree": 3, "disagree": 0}, "on_each_pair's_order": {"agree": 2, "disagree": 0, "too_close_to_tell": 1}, "mean_difference": -2.2, "mean_absolute_difference_as_percent_of_the_mean_size": 6.5, "mean_absolute_difference_in_changes_between_members_as_percent_of_their_mean_size": 35.8}, "LDA against r²SCAN+rVV10": {"on_each_member's_sign": {"agree": 3, "disagree": 0}, "on_each_pair's_order": {"agree": 1, "disagree": 1, "too_close_to_tell": 1}, "mean_difference": -2.0, "mean_absolute_difference_as_percent_of_the_mean_size": 9.3, "mean_absolute_difference_in_changes_between_members_as_percent_of_their_mean_size": 128.4}, "HSE06 against r²SCAN+rVV10": {"on_each_member's_sign": {"agree": 3, "disagree": 0}, "on_each_pair's_order": {"agree": 1, "disagree": 1, "too_close_to_tell": 1}, "mean_difference": 0.2, "mean_absolute_difference_as_percent_of_the_mean_size": 8.5, "mean_absolute_difference_in_changes_between_members_as_percent_of_their_mean_size": 103.0}}}, {"quantity": "the polarisation that reverses by the tetragonal structure, in μC/cm²", "methods_and_checks": ["DFT, from structures that the learned potential PET-MAD proposed. Each semilocal functional has its own relaxations, and any other method is a single point on those of r²SCAN+rVV10. A film is a bulk cell, strained from its own composition's stress-free polar phase. The nearest checks against measurements follow, for r²SCAN+rVV10. The polarisation by the tetragonal route, against spontaneous ones inferred from Y-doped HfO2 films: 12% off on 3 values (mark 20%). This met our marks. That polarisation, against √3 times the remanent one of (111) HfO2 films with Ce, Y or Zr: 2.1 times as large on 5 values (mark 20%); the changes are 46% off; 2 of 2 go the right way. This missed our marks. A remanent value counts only the part of a film that is polar and switches."], "members": [{"member": "n = 0 (Hf32O64)", "r²SCAN+rVV10": 60.4, "r²SCAN": 58.7, "PBEsol": 60.4, "LDA": 62.2}, {"member": "n = 1 (Hf31MgO63)", "r²SCAN+rVV10": 56.0, "r²SCAN": 54.6, "PBEsol": 56.1, "LDA": 57.8}, {"member": "n = 2 (Hf30Mg2O62)", "r²SCAN+rVV10": 50.9, "r²SCAN": 50.1, "PBEsol": 51.3, "LDA": 52.2}], "agreement": {"margin": 0.3, "all methods": {"on_each_member's_sign": {"agree": 3, "disagree": 0}, "on_each_pair's_order": {"agree": 3, "disagree": 0}}, "r²SCAN against r²SCAN+rVV10": {"on_each_member's_sign": {"agree": 3, "disagree": 0}, "on_each_pair's_order": {"agree": 3, "disagree": 0}, "mean_difference": -1.3, "mean_absolute_difference_as_percent_of_the_mean_size": 2.3, "mean_absolute_difference_in_changes_between_members_as_percent_of_their_mean_size": 9.5}, "PBEsol against r²SCAN+rVV10": {"on_each_member's_sign": {"agree": 3, "disagree": 0}, "on_each_pair's_order": {"agree": 3, "disagree": 0}, "mean_difference": 0.167, "mean_absolute_difference_as_percent_of_the_mean_size": 0.3, "mean_absolute_difference_in_changes_between_members_as_percent_of_their_mean_size": 4.2}, "LDA against r²SCAN+rVV10": {"on_each_member's_sign": {"agree": 3, "disagree": 0}, "on_each_pair's_order": {"agree": 3, "disagree": 0}, "mean_difference": 1.63, "mean_absolute_difference_as_percent_of_the_mean_size": 2.9, "mean_absolute_difference_in_changes_between_members_as_percent_of_their_mean_size": 5.3}}}, {"quantity": "the polarisation that reverses across the cation planes, in μC/cm²", "methods_and_checks": ["DFT, from structures that the learned potential PET-MAD proposed. Each semilocal functional has its own relaxations, and any other method is a single point on those of r²SCAN+rVV10. A film is a bulk cell, strained from its own composition's stress-free polar phase. The nearest checks against measurements follow, for r²SCAN+rVV10. The polarisation by the tetragonal route, against spontaneous ones inferred from Y-doped HfO2 films: 12% off on 3 values (mark 20%). This met our marks. That polarisation, against √3 times the remanent one of (111) HfO2 films with Ce, Y or Zr: 2.1 times as large on 5 values (mark 20%); the changes are 46% off; 2 of 2 go the right way. This missed our marks. A remanent value counts only the part of a film that is polar and switches."], "members": [{"member": "n = 0 (Hf32O64)", "r²SCAN+rVV10": 66.7, "r²SCAN": 67.8, "PBEsol": 66.7, "LDA": 67.1}, {"member": "n = 1 (Hf31MgO63)", "r²SCAN+rVV10": 65.7, "r²SCAN": 66.5, "PBEsol": 65.7, "LDA": 66.2}, {"member": "n = 2 (Hf30Mg2O62)", "r²SCAN+rVV10": 69.4, "r²SCAN": 69.7, "PBEsol": 69.0, "LDA": 70.2}], "agreement": {"margin": 0.3, "all methods": {"on_each_member's_sign": {"agree": 3, "disagree": 0}, "on_each_pair's_order": {"agree": 3, "disagree": 0}}, "r²SCAN against r²SCAN+rVV10": {"on_each_member's_sign": {"agree": 3, "disagree": 0}, "on_each_pair's_order": {"agree": 3, "disagree": 0}, "mean_difference": 0.733, "mean_absolute_difference_as_percent_of_the_mean_size": 1.1, "mean_absolute_difference_in_changes_between_members_as_percent_of_their_mean_size": 21.6}, "PBEsol against r²SCAN+rVV10": {"on_each_member's_sign": {"agree": 3, "disagree": 0}, "on_each_pair's_order": {"agree": 3, "disagree": 0}, "mean_difference": -0.133, "mean_absolute_difference_as_percent_of_the_mean_size": 0.2, "mean_absolute_difference_in_changes_between_members_as_percent_of_their_mean_size": 10.8}, "LDA against r²SCAN+rVV10": {"on_each_member's_sign": {"agree": 3, "disagree": 0}, "on_each_pair's_order": {"agree": 3, "disagree": 0}, "mean_difference": 0.567, "mean_absolute_difference_as_percent_of_the_mean_size": 0.8, "mean_absolute_difference_in_changes_between_members_as_percent_of_their_mean_size": 10.8}}}]}